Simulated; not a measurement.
{"formula": "RbAgHfSeS2", "space_group": "P2_1/m", "property": "effective masses", "method": {"name": "r²SCAN+rVV10 without spin–orbit coupling or phonons, as the bare bands' conductivity masses, averaged over each edge's carriers at 300 K", "program": "The DFT code and BoltzTraP2 26.3.1", "known_error": "In our tests against HSE06 with spin–orbit coupling, r²SCAN's mean masses were 8% off for the electrons of 12 semiconductors and 13% off for the holes of nine, which were mostly too light."}, "notes": ["A carrier's mass is the harmonic mean over directions.", "The distance to the next band is the least at one k-point, among the states within 0.1 eV of the edge.", "Coordinates of k are in the reciprocal axes of the conventional cell.", "The remaining notes are on the crystal's structure and ground state.", "r²SCAN+rVV10 puts Cu's and Ag's filled d levels too high, so such a compound's gap is typically 0.6 to 1.1 eV too narrow, and can close."], "values": {"electron_mass_mₑ": 0.68, "electron_masses_by_direction_mₑ": {"along b": 0.31, "at 10° from the normal to the bc plane": 1.2, "at 10° from c": 3.8}, "electron_density_of_states_mass_mₑ": 1.0, "effective_density_of_conduction_states_at_300_K_per_cm3": 2.6e+19, "conduction_bottom_at": "zone-boundary point k = (0, 0, 0.5)", "distance_to_the_next_conduction_band_eV": 0.3, "hole_mass_mₑ": 0.96, "hole_masses_by_direction_mₑ": {"along b": 0.44, "along [101]": 1.3, "at 9° from [10−1]": 21}, "hole_density_of_states_mass_mₑ": 1.6, "effective_density_of_valence_states_at_300_K_per_cm3": 5.2e+19, "valence_top_at": "Γ", "distance_to_the_next_valence_band_eV": 0.32}, "structure": {"cell": {"a": 8.329, "b": 3.878, "c": 9.743, "beta": 110.93}, "sites": [["Rb", "2e", 0.2356, 0.25, 0.2095], ["Ag", "2e", 0.4302, 0.25, 0.8934], ["Hf", "2e", 0.8161, 0.25, 0.3462], ["Se", "2e", 0.3938, 0.25, 0.6192], ["S", "2e", 0.7618, 0.25, 0.0768], ["S", "2e", 0.9691, 0.25, 0.6309]], "relaxed_in": "r²SCAN+rVV10", "starting_structure": "a calculated one from the Open Quantum Materials Database"}, "ground_state": {"method": "r²SCAN+rVV10", "program": "dft", "energy_above_hull_meV_per_atom": 0, "magnetic_order": "none"}, "run_times": {"this_property": ["r²SCAN+rVV10 single point with band energies, 6 runs (12 atoms, 36 k-points): from 11 s (bands at 55 k-points) to 25 s (bands at 320 k-points) on 16 vCPUs, summing to 95 s.", "BoltzTraP2, band interpolation and Boltzmann transport (12 atoms, 4 bands, 662 irreducible k-points): 24 s on 4 vCPUs (AMD EPYC).", "Together these used 27 vCPU-minutes."]}}